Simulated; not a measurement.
{"formula": "Gd5Ir2", "space_group": "C2/c", "property": "Mössbauer parameters", "of": {"nucleus": "193Ir"}, "method": {"name": "r²SCAN", "program": "dft", "known_error": "These runs use the DFT code's usual PAW data, as the ground state did."}, "notes": ["The hyperfine field rests on the calculated magnetic order, leaves out its orbital and dipolar parts, which can be as large, and isn't given as a value. It has hardly been tested at this nucleus, and may be several times off.", "Spin–orbit coupling is left out, which can move the gradients at and beside Gd and Ir. In our tests it moved some heavy elements' by next to nothing, and Bi's in Bi₂Se₃ by over half.", "The gradients are those of the magnetic state, whose order, uneven filling of the orbitals or slight distortion can give a site a gradient or an asymmetry that the structure's symmetry forbids.", "The remaining notes are on the crystal's structure and ground state.", "r²SCAN can choose the wrong magnetic order in a metal."], "caution": "The crystal's structure or ground state is in some doubt; see the notes after the results.", "values": {"sites": {"Ir": {"isomer_shift_mm_per_s": 2.82, "quadrupole_splitting_mm_per_s": 2.93, "Vzz_1e21_V_per_m2": 17.6, "asymmetry": 0.71, "Vzz_axis": "at 18° to its shortest bond (to Gd)", "contact_hyperfine_field_T": null}}}, "structure": {"cell": {"a": 16.251, "b": 6.543, "c": 7.175, "beta": 97.27}, "sites": [["Gd", "4e", 0, 0.0699, 0.25], ["Gd", "8f", 0.0931, 0.3896, 0.9184], ["Gd", "8f", 0.2167, 0.0703, 0.315], ["Ir", "8f", 0.1129, 0.2119, 0.575]], "relaxed_in": "r²SCAN", "starting_structure": "a calculated one from the Open Quantum Materials Database"}, "ground_state": {"method": "r²SCAN", "program": "dft", "energy_above_hull_meV_per_atom": 0, "magnetic_order": "antiferromagnetic", "kind_of_order_is_decided_in_this_method": false}, "notes_on_the_results": {"notes": ["The parameters are for atoms at rest. Velocities are for the γ ray of 73 keV. The splitting has the sign of eQVzz, for the ground level's tabulated quadrupole moment Q of +751 mb (Stone, IAEA, INDC(NDS)-0833, 2021).", "At Ir the calculation gives a contact hyperfine field of size 87.1 T.", "By Löwdin's projections in the DFT code, Ir's d orbitals hold 8.10 electrons, and dxy + dx²−y² − (dxz + dyz)/2 − dz² is +0.01, with z along the axis of Vzz. These counts move charge from anions to cations, so they compare only between sites with like neighbours, and to about 0.03 electron. A positive imbalance makes Vzz more positive, but uneven p orbitals, which aren't counted, often outweigh it.", "The isomer shift is against Ir metal, from the density at the nucleus by a straight line that is fitted to the measured shifts of 7 sites. So few sites make the known error itself unsure, and five of them are complex ions, which we calculated in salts of our own choice.", "The remaining notes are on the crystal's structure and ground state.", "The magnetic order is undecided, since the lowest states are too close to rank with confidence."]}, "run_times": {"this_property": ["r²SCAN single point with electric field gradients (28 atoms, 144 k-points, spin-polarised): 2.9 min on 16 vCPUs (Intel Xeon).", "r²SCAN single point with electric field gradients on a coarser k-mesh as a check (28 atoms, 80 k-points, spin-polarised): 3.2 min on 16 vCPUs (Intel Xeon).", "r²SCAN single point (28 atoms, 120 k-points, spin-polarised): 4.0 min on 16 vCPUs (AMD EPYC).", "Together these used 2.7 vCPU-hours."]}}